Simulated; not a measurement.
{"formula": "BaNi2P3", "space_group": "Cmcm", "property": "Bader charges", "method": {"name": "r²SCAN, with Bader's analysis of the density", "program": "our DFT code", "known_error": "In our tests on over 100 crystals, our DFT code's and VASP's mean charges of an element differed by 0.01 e in the median, and by about 0.3 e at most, in perchlorates, where our DFT code's match a calculation with all the electrons."}, "notes": ["Sites are numbered by element in the order of the structure's list, and are given only where an element's atoms differ by 0.05 e or more.", "A Bader charge is not an oxidation state: in a salt it's usually smaller, and in an alloy it also counts how the atoms share the space.", "Our own script averages the atoms' charges, and gives any maximum of the density on a bond between two like atoms of a non-metal or metalloid to those atoms.", "Electrons between the atoms, as in an electride, count as an atom's unless the density has a maximum there."], "caution": "The crystal's structure or ground state is in some doubt; see the notes after the results.", "structure": {"cell": {"a": 7.266, "b": 11.329, "c": 5.652}, "sites": [["Ba", "4c", 0, 0.2159, 0.25], ["Ni", "8e", 0.3231, 0, 0], ["P", "4c", 0, 0.5949, 0.25], ["P", "8g", 0.1452, 0.9033, 0.25]], "relaxed_in": "r²SCAN", "starting_structure": "a calculated one from the Alexandria database"}, "values": {"mean_charges_e": {"Ba": 1.41, "Ni": 0.09, "P": -0.53}, "charges_of_unlike_sites_e": {"P1": -0.48, "P2": -0.56}, "mean_basin_volumes_Å3": {"Ba": 25.9, "Ni": 12.7, "P": 21.7}}, "ground_state": {"method": "r²SCAN", "program": "our DFT code", "energy_above_hull_meV_per_atom": 0, "magnetic_order": "none"}, "notes_on_the_results": {"notes": ["The remaining notes are on the crystal's structure and ground state.", "Learned potentials relaxed some other structures of this formula and put them higher, and DFT didn't calculate them, so one may still be lower."]}, "run_times": {"this_property": ["Our DFT code, r²SCAN single point with Bader charges (12 atoms, 360 k-points): 45 s on 4 vCPUs (AMD EPYC)."]}}